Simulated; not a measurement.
{"formula": "NbVW2", "space_group": "F-43m", "property": "Bader charges", "method": {"name": "r²SCAN, with Bader's analysis of the density", "program": "our DFT code", "known_error": "In our tests on over 100 crystals, our DFT code's and VASP's mean charges of an element differed by 0.01 e in the median, and by about 0.3 e at most, in perchlorates, where our DFT code's match a calculation with all the electrons."}, "notes": ["A Bader charge is not an oxidation state: in a salt it's usually smaller, and in an alloy it also counts how the atoms share the space.", "Our own script averages the atoms' charges, and gives any maximum of the density on a bond between two like atoms of a non-metal or metalloid to those atoms.", "Electrons between the atoms, as in an electride, count as an atom's unless the density has a maximum there.", "The values leave out spin–orbit coupling."], "structure": {"cell": {"a": 6.308}, "sites": [["Nb", "4a", 0, 0, 0], ["V", "4c", 0.25, 0.25, 0.25], ["W", "4b", 0.5, 0.5, 0.5], ["W", "4d", 0.75, 0.75, 0.75]], "relaxed_in": "r²SCAN", "starting_structure": "a calculated one from the Open Quantum Materials Database"}, "values": {"mean_charges_e": {"Nb": 0.57, "V": 0.69, "W": -0.63}, "mean_basin_volumes_Å3": {"Nb": 14.5, "V": 11.0, "W": 18.6}}, "ground_state": {"method": "r²SCAN", "program": "our DFT code", "energy_above_hull_meV_per_atom": 30, "magnetic_order": "none"}, "run_times": {"this_property": ["Our DFT code, r²SCAN single point with Bader charges (4 atoms, 15×15×15 k-mesh): 10 s on 4 vCPUs (AMD EPYC)."]}}